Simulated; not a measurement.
{"formula": "BaSb2", "space_group": "P2_1/m", "property": "Bader charges", "method": {"name": "r²SCAN+rVV10, with Bader's analysis of the density", "program": "our DFT code", "known_error": "In our tests on over 100 crystals, our DFT code's and VASP's mean charges of an element differed by 0.01 e in the median, and by about 0.3 e at most, in perchlorates, where our DFT code's match a calculation with all the electrons."}, "notes": ["Sites are numbered by element in the order of the structure's list, and are given only where an element's atoms differ by 0.05 e or more.", "A Bader charge is not an oxidation state: in a salt it's usually smaller, and in an alloy it also counts how the atoms share the space.", "Our own script averages the atoms' charges, and gives any maximum of the density on a bond between two like atoms of a non-metal or metalloid to those atoms.", "Electrons between the atoms, as in an electride, count as an atom's unless the density has a maximum there.", "The values leave out spin–orbit coupling."], "caution": "The crystal's structure or ground state is in some doubt; see the notes after the results.", "values": {"mean_charges_e": {"Ba": 1.26, "Sb": -0.63}, "charges_of_unlike_sites_e": {"Sb1": -0.7, "Sb2": -0.56, "Sb3": -0.56, "Sb4": -0.67, "Sb5": -0.73, "Sb6": -0.55}, "mean_basin_volumes_Å3": {"Ba": 28.5, "Sb": 38.7}}, "structure": {"cell": {"a": 11.649, "b": 4.386, "c": 12.634, "beta": 100.28}, "sites": [["Ba", "2e", 0.0537, 0.25, 0.2675], ["Ba", "2e", 0.3838, 0.25, 0.5978], ["Ba", "2e", 0.7178, 0.25, 0.9358], ["Sb", "2e", 0.0532, 0.25, 0.9497], ["Sb", "2e", 0.071, 0.25, 0.5501], ["Sb", "2e", 0.4033, 0.25, 0.8796], ["Sb", "2e", 0.3911, 0.25, 0.2799], ["Sb", "2e", 0.7165, 0.25, 0.6207], ["Sb", "2e", 0.7398, 0.25, 0.219]], "relaxed_in": "r²SCAN+rVV10", "starting_structure": "a measured one from the Crystallography Open Database"}, "ground_state": {"method": "r²SCAN+rVV10", "program": "our DFT code", "energy_above_hull_meV_per_atom": 0, "magnetic_order": "none"}, "notes_on_the_results": {"notes": ["The remaining notes are on the crystal's structure and ground state.", "Learned potentials relaxed some other structures of this formula and put them higher, and DFT didn't calculate them, so one may still be lower.", "The ground state's bands, in r²SCAN+rVV10, touch or overlap only slightly, and that functional can close a real gap."]}, "run_times": {"this_property": ["Our DFT code, r²SCAN+rVV10 single point with Bader charges (18 atoms, 140 k-points): 38 s on 16 vCPUs (AMD EPYC)."]}}